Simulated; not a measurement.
{"fragment": "SiCl2", "formula": "SiCl2", "covered_by": "Si*, 12 in the cell, or 8.8 a nm²", "face": "C54-TiSi₂(111)", "about": "Part of a network of reactions for the thermal atomic layer deposition of TiSi2 on itself. The slab was cut from the crystal at rev-vdW-DF2's lattice (a = 4.805, b = 8.267, c = 8.541 Å), and is 6.9 Å thick, with its lowest 42% of atoms held and Si outermost. In rev-vdW-DF2 it had the lowest surface energy of 26 endings of 9 low-index faces that aren't polar, each in its smallest cell, at chemical potentials midway between those of the film's equilibria with its two neighbouring solids. In rev-vdW-DF2's tests of this slab with Cl, CO and an adatom, a finer k-mesh than the energies' moved an energy of adsorption by up to 0.01 eV (1.1%), a wider cell (where the site was the same) by 0.006 eV (0.5%), and more held layers by 0.04 eV (3.5%), where the percentages are of those energies' mean size. The film is taken to be this form of the crystal, though it may grow in another, or be amorphous.", "method": "Plane-wave PAW DFT in our DFT code. rev-vdW-DF2 made the structures and vibrations, from starts that learned potentials proposed, and r²SCAN+rVV10, optB88-vdW and RPBE are single points on those structures. optB88-vdW is close kin to rev-vdW-DF2, so their agreement shows little. RPBE has no dispersion, so it binds large fragments too weakly, to the slab and to each other. A star marks what is adsorbed. Energies are electronic, with no zero-point energy unless they say so. PET-MAD ran with D3 dispersion. The slab is Ti24Si48, with its lowest 30 atoms held, in a cell of 1.36 nm² by 25 Å, with a dipole correction. Its k-mesh is 2×2 shifted for structures and 3×3 for energies, which are extrapolated from a Gaussian smearing of 0.2 eV. Each energy had a search for lower electronic states. rev-vdW-DF2's also tested for a magnet, and the other methods have spin only where it found one. In a bond or a structure the slab's atoms are marked (s) and the layer's (l), and z is from the slab's highest atom under the layer alone. Atoms count as bonded within 1.22 times the sum of their covalent radii plus 0.1 Å, and hollows of different stacking aren't told apart. Wavenumbers are with the slab held still, so by the reduced mass the stretch of a bond to one of its atoms is too low, by up to about half where that atom is much the lighter. The layer is held still too, so the stretch of a heavy atom's bond to one of its light atoms can be several times too low. The layer serves as the surface. Its atoms stay near their places in the lowest arrangement found in which all touch the slab, and none of the slab's moves by over about 1.8 Å. Each energy is taken against that layer alone. Whatever the equation names is added to the whole layer. Whether such a layer would form, or last at a process's temperature, isn't tested here.", "the_layer_alone_in_rev-vdW-DF2": {"copies_by_their_bonds": {"Si to 4 Si and 2 Ti": 6, "Si to 2 Si and 1 Ti": 6}, "contacts_of_bonding_length_between_copies": {"Si–Si": 12}, "it_rebuilds_the_face": "It moves atoms of the slab by up to about 1.2 Å."}, "known_errors": ["Against 9 binding energies of H, O and small molecules on Ru, Rh and Ir, derived from measurements, the mean absolute error was 0.33 eV (29% of the mean size) in rev-vdW-DF2, 0.49 (43%) in r²SCAN+rVV10, 0.33 (29%) in optB88-vdW and 0.29 (25%) in RPBE. In rev-vdW-DF2, all of them were too strong. RPBE's error is mostly that of NH₃ and two alkanes, which it binds too weakly or not at all. In rev-vdW-DF2, 7 differences between them of over 0.2 eV (0.61 on average) were 25% off, and 100% had the right sign. So rev-vdW-DF2 missed our pass mark (0.2 eV and 25%, with differences under 50% off and 85% right in sign). Trends between faces are barely tested. No measured case had a halogen, a precursor or a large ligand, or was on Mo or a compound.", "That check is of clean faces. Among spectators only two values were checked, water's binding among O on Ru and CO's barrier to burning among O on Rh (with 0.44 of a layer, against the measured 0.5), and the mean absolute error was 0.18 eV (20% of the mean size) in rev-vdW-DF2, 0.33 (37%) in r²SCAN+rVV10, 0.18 (21%) in optB88-vdW and 0.27 (30%) in RPBE. These are too few for a pass.", "A lower arrangement may exist. A fragment that is no step's reactant has seldom had such a start.", "Of 161 random states and tops on covered faces, a search twice as long from another seed found one lower by over 0.1 eV for 29 (18%), by 1.12 eV at most, and only a higher one for 25. It found one for 1 of the 2 that had none.", "In 14 random cases with no spin in the narrower cells, VASP's r²SCAN+rVV10 gave the saddles' heights over their two ends within 0.008 eV of this program's on average (1.0% of their mean size), and 0.04 eV at worst."], "search": "The learned potential PET-MAD relaxed 112 starts, and then 64 changes to the lowest. Another learned potential relaxed the lowest again, with more starts. DFT relaxed 4 of the proposed structures.", "reaction": "SiCl2(g) → SiCl2*", "its_energy_eV": {"covered": {"rev-vdW-DF2": -1.83, "r²SCAN+rVV10": -2.24, "optB88-vdW": -1.83, "RPBE": -1.14, "range": "1.10 eV, 63% of their mean size (0.41 eV without RPBE)", "signs": "agree"}, "clean": {"rev-vdW-DF2": -1.96, "r²SCAN+rVV10": -2.21, "optB88-vdW": -1.91, "RPBE": -1.26}}, "rise_from_the_clean_face_eV": {"rev-vdW-DF2": 0.13, "r²SCAN+rVV10": -0.03, "optB88-vdW": 0.08, "RPBE": 0.12, "range": "0.16 eV, of values near zero (0.16 eV without RPBE)", "signs": "too near zero to tell"}, "in_rev-vdW-DF2": {"bonded": "Si to 2 Si", "bonded_on_the_clean_face": "Si to 2 Si and 1 Ti", "bonds_to_the_slab_Å": {"Si2–Si(l)": [2.31, 2.35]}, "own_bonds_Å": {"Cl1–Si2": 2.07, "Si2–Cl3": 2.07}, "bader_charge_e": -0.08, "bader_charges_e": {"Cl1": -0.73, "Si2": 1.39, "Cl3": -0.73}, "work_function_eV": {"the_layer_alone": 5.03, "with_it": 5.04}, "wavenumbers_cm-1": "29 70 78 114 118 238 315 514 536", "structure_Å": "Cl1 0.00 0.00 3.46; Si2 1.20 -1.26 2.34; Cl3 1.98 -2.71 3.58; Si(l) 0.41 -2.19 0.33; Si(l) 2.78 -0.23 1.01"}, "run_times": ["a search for a fragment's layers with the learned potential PET-MAD (102 atoms): 2,171 s on 16 vCPUs (AMD EPYC).", "anneals by molecular dynamics, and relaxations with a learned potential, and not DFT (84 atoms): 143 s on one shared H100.", "relaxations with a learned potential, and not DFT, 2 runs (84 to 87 atoms): 1 to 14 s each on one shared H100.", "rev-vdW-DF2 relaxation of a slab in our DFT code, 7 runs (84 to 87 atoms): 62 to 121 s each on 16 vCPUs (AMD EPYC, Intel Xeon).", "rev-vdW-DF2 single point on a slab in our DFT code, with a search for lower electronic states, 4 runs (84 to 87 atoms): 19 to 446 s each on 16 vCPUs (AMD EPYC).", "a search for a fragment's poses with the learned potential PET-MAD (87 atoms): 346 s on 16 vCPUs (AMD EPYC).", "r²SCAN+rVV10 single point on a slab in our DFT code, with a search for lower electronic states, 2 runs (84 to 87 atoms): 120 to 125 s each on 16 vCPUs (AMD EPYC).", "optB88-vdW single point on a slab in our DFT code, with a search for lower electronic states, 2 runs (84 to 87 atoms): 56 to 71 s each on 16 vCPUs (Intel Xeon).", "RPBE single point on a slab in our DFT code, with a search for lower electronic states, 2 runs (84 to 87 atoms): 39 to 77 s each on 16 vCPUs (Intel Xeon).", "rev-vdW-DF2 force constants of an adsorbate by finite differences in our DFT code (87 atoms): 235 s on 16 vCPUs (AMD EPYC)."]}